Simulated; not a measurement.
{"formula": "Ni5V2O8(OH)4", "space_group": "C2/m", "property": "band gap", "method": {"name": "HSE06, without phonons or spin–orbit coupling", "program": "dft", "known_error": "In our tests on 44 magnetic insulators of 3d metals, HSE06 missed the measured gap, mostly an edge of absorption, by 0.7 eV on average, and was usually too wide."}, "notes": ["The least direct gap is taken within one spin.", "HSE06's band edges were sought on its k-mesh, at points where the ground state's bands lie at or near their edges, and where its own levels pointed to a narrower gap. So a place that symmetry doesn't fix is usually taken from those bands, and is only rough.", "Excitations within a partly filled d shell can absorb light far below this gap.", "Coordinates of k are in the reciprocal axes of the conventional cell.", "The remaining notes are on the crystal's structure and ground state.", "r²SCAN+U can choose the wrong magnetic order, or give one to a crystal that really has none."], "caution": "The crystal's structure or ground state is in some doubt; see the notes after the results.", "structure": {"cell": {"a": 9.446, "b": 9.017, "c": 5.155, "beta": 98.63}, "sites": [["Ni", "2a", 0, 0, 0], ["Ni", "4g", 0, 0.3434, 0], ["Ni", "4h", 0, 0.1764, 0.5], ["V", "4i", 0.3118, 0, 0.4437], ["O", "4i", 0.1233, 0, 0.3806], ["O", "4i", 0.376, 0, 0.1485], ["O", "8j", 0.1045, 0.1729, 0.8632], ["O", "8j", 0.1279, 0.3474, 0.3742], ["H", "8j", 0.2064, 0.169, 0.8592]], "relaxed_in": "r²SCAN+U (U = 2.4 eV on Ni and 1 eV on V)", "starting_structure": "a guess, made by putting other elements into another crystal's structure, and relaxing or resizing it with learned potentials"}, "values": {"band_gap_eV": 3.73, "gap_type": "between opposite spins", "valence_top_at": "near k = (0.75, 0, 0.08)", "conduction_bottom_at": "zone-boundary point k = (0, 0, 0.5)", "least_direct_gap_eV": 3.92, "least_direct_gap_at": "zone-boundary point k = (0, 0, 0.5)", "sizes_of_the_largest_moments_within_atomic_spheres_μB": {"Ni": 1.72}}, "ground_state": {"method": "r²SCAN+U", "program": "dft", "energy_above_hull_meV_per_atom": 0, "band_gap_eV": 2.63, "magnetic_order": "ferrimagnetic", "kind_of_order_is_decided_in_this_method": false}, "notes_on_the_results": {"notes": ["The valence top is in the majority spin, and the conduction bottom in the other.", "The remaining notes are on the crystal's structure and ground state.", "The magnetic order is undecided, since the lowest states are too close to rank with confidence."]}, "run_times": {"this_property": ["HSE06 single point with band energies (23 atoms, 32 k-points, bands at 3 k-points, spin-polarised): 83 s on 16 vCPUs (Intel Xeon)."]}}